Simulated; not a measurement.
{"formula": "La6RuPt3", "space_group": "P2_1/c", "property": "relaxed structure and formation energy", "method": {"name": "r²SCAN", "program": "our DFT code", "known_error": "On alloys and other crystals with few anions or none in our tests, it missed measured formation enthalpies by 0.05 eV per atom and volumes by 1.5% on average. Its competing phases and elements may have used any of our builds. Put on one zero, their energies agreed within 0.13 meV per atom in nine of ten, but about one magnetic run in fifty ended in another state."}, "notes": ["The values with spin–orbit coupling rest on a further run, with no atom moved. All the others leave it out. In our tests on six compounds, our DFT code and VASP differed by 0.01 eV per atom on average in the coupling's effect on the formation energy.", "The hull is built from a list of measured and predicted phases of these elements, in the same method. Most of those were relaxed by a learned potential and then loosely by DFT, which in a few left the potential's cell as it was.", "In our tests the cohesive energies of 22 transition metals missed by 0.4 eV per atom on average, and a compound carries its elements' errors in proportion.", "The states at the Fermi level are averaged over about 0.1 eV.", "A label such as La1 counts that element's sites, in the structure's order.", "The formation energy is relative to double hcp La, hcp Ru and fcc Pt.", "Our list of phases has no other structure of this formula, so none was compared."], "values": {"formation_energy_eV_per_atom": -0.848, "energy_above_hull_meV_per_atom": 37, "cohesive_energy_eV_per_atom": 5.54, "band_gap_eV": 0.0, "states_at_fermi_level_per_eV_per_atom": 0.61, "unenhanced_sommerfeld_coefficient_mJ_per_K2_per_mol_of_atoms": 1.44, "density_g_per_cm3": 8.49, "volume_Å3_per_atom": 29.73, "magnetic_order": "none", "formation_energy_with_spin_orbit_eV_per_atom": -0.823, "band_gap_with_spin_orbit_eV": 0.0, "states_at_fermi_level_with_spin_orbit_per_eV_per_atom": 0.61, "dimensions_of_bonding": 3, "is_polar": false, "nearest_neighbours_Å": {"La–Ru": 2.74, "La–Pt": 2.87}, "neighbours": {"La1": "1 Ru at 2.90 Å, 3 Pt (1 at 2.96, 1 at 3.03 and 1 at 3.05 Å) and 9 La at 3.89 to 4.19 Å", "La2": "1 Ru at 2.86 Å, 3 Pt (1 at 2.87, 1 at 3.05 and 1 at 3.14 Å) and 10 La at 3.71 to 4.23 Å [1 more Pt at 4.04 Å]", "La3": "1 Ru at 2.74 Å, 3 Pt (1 at 2.94, 1 at 3.02 and 1 at 3.20 Å) and 9 La at 3.71 to 4.14 Å [1 more Pt at 3.85 Å]", "Ru": "6 La (2 at 2.74, 2 at 2.86 and 2 at 2.90 Å) [octahedron]", "Pt1": "6 La (2 at 2.87, 2 at 2.94 and 2 at 3.05 Å) [octahedron, angles 86 to 94°]", "Pt2": "6 La at 2.96 to 3.20 Å [trigonal prism]"}, "lowest_mixture_of_other_formulas": [{"formula": "La5RuPt2", "space_group": "Pnma", "share_of_atoms": 0.8, "formation_energy_eV_per_atom": -0.788, "structure_is_by_analogy": true}, {"formula": "LaPt", "space_group": "Cmcm", "share_of_atoms": 0.2, "formation_energy_eV_per_atom": -1.273, "structure_is_from": "the Materials Project"}], "energy_above_that_mixture_meV_per_atom": 37}, "structure": {"cell": {"a": 7.116, "b": 7.738, "c": 12.838, "beta": 122.75}, "sites": [["La", "4e", 0.0838, 0.0671, 0.244], ["La", "4e", 0.2554, 0.6885, 0.0817], ["La", "4e", 0.3862, 0.177, 0.0748], ["Ru", "2a", 0, 0, 0], ["Pt", "2d", 0.5, 0, 0.5], ["Pt", "4e", 0.3004, 0.101, 0.7551]], "relaxed_in": "r²SCAN", "before_relaxation": {"source": "a calculated one from the Alexandria database", "space_group": "P2_1/c", "cell": {"a": 7.082, "b": 7.78, "c": 12.865, "beta": 122.78}, "sites": [["La", "4e", 0.0848, 0.0598, 0.2444], ["La", "4e", 0.2496, 0.6871, 0.0798], ["La", "4e", 0.3926, 0.1757, 0.076], ["Ru", "2a", 0, 0, 0], ["Pt", "2d", 0.5, 0, 0.5], ["Pt", "4e", 0.3004, 0.1063, 0.7525]]}}, "notes_on_the_results": {"notes": ["DFT reaches this structure both by itself and after a learned potential has taken the relaxation's first steps. No distortion of lower symmetry was looked for, except any that an order of spins or orbitals brings, so the crystal may be unstable against one.", "No lower state came from starting with parallel spins."]}, "run_times": {"relaxation_and_ground_state": ["The learned potential PET-MAD, first guess at the structure, which DFT may not use (20 atoms): 15 s on 4 vCPUs (AMD EPYC).", "Our DFT code, r²SCAN single point, 6 runs (20 atoms): from 8 s (60 k-points, light settings) to 55 s (168 k-points) on 16 vCPUs, summing to 2.6 min.", "Our DFT code, r²SCAN relaxation, 2 runs (20 atoms): 7 s (24 k-points, 3 steps) and 30 s (72 k-points, 7 steps) on 16 vCPUs (AMD EPYC).", "Our DFT code, r²SCAN single point with band energies (20 atoms, 72 k-points, bands at 140 k-points): 1.7 min on 16 vCPUs (Intel Xeon).", "Our DFT code, r²SCAN single point with density of states (20 atoms, 36 k-points, 288-point k-mesh for the density of states): 21 s on 16 vCPUs (AMD EPYC).", "Our DFT code, r²SCAN+SOC single point with density of states (20 atoms, 36 k-points, 288-point k-mesh for the density of states): 91 s on 16 vCPUs (AMD EPYC).", "Together these used 1.8 vCPU-hours."]}}